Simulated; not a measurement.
{"formula": "La3ZnGa3", "space_group": "C2/m", "property": "electric field gradients and quadrupole couplings", "method": {"name": "r²SCAN", "program": "dft", "known_error": "In our tests on 74 crystals, none a known magnet or with a U, 83 quadrupole couplings lay typically 10% from the measured ones, but small ones can be far off, and in four salts with nearly degenerate d orbitals Fe's Mössbauer splittings were mostly 1.6 to 3 times too large."}, "notes": ["The gradients are for atoms at rest. Vzz is the tensor's principal value of largest size. A coupling is the size of eQVzz/h, for the isotope's tabulated quadrupole moment Q (Stone, IAEA, INDC(NDS)-0833, 2021). A site's number counts its element's sites in the structure's order.", "At La1, La2, La3 and Zn, a coarser mesh of k-points may change the gradient by up to a quarter, or by 0.04 × 10²¹ V/m² where it is small.", "The gradients are those of the magnetic state, whose order, uneven filling of the orbitals or slight distortion can give a site a gradient or an asymmetry that the structure's symmetry forbids. Where it makes a site's atoms differ, the largest is given. An NQR line leaves out the hyperfine field of that order, which would split it."], "caution": "Some of these results are doubtful; see the notes after them.", "structure": {"cell": {"a": 11.109, "b": 4.621, "c": 14.954, "beta": 110.79}, "sites": [["La", "4i", 0.0564, 0, 0.3873], ["La", "4i", 0.0947, 0, 0.9168], ["La", "4i", 0.2561, 0, 0.2218], ["Zn", "4i", 0.243, 0, 0.6082], ["Ga", "4i", 0.3716, 0, 0.4582], ["Ga", "4i", 0.3919, 0, 0.9271], ["Ga", "4i", 0.4436, 0, 0.7662]], "relaxed_in": "r²SCAN", "starting_structure": "a calculated one from the Alexandria database"}, "values": {"sites": {"La1": {"Vzz_1e21_V_per_m2": 9.22, "asymmetry": 0.02, "isotope": "139La", "quadrupole_coupling_size_MHz": 45.9, "highest_NQR_line_MHz": 9.84}, "La2": {"Vzz_1e21_V_per_m2": -5.43, "asymmetry": 0.78, "isotope": "139La", "quadrupole_coupling_size_MHz": 27.0, "highest_NQR_line_MHz": 5.41}, "La3": {"Vzz_1e21_V_per_m2": 4.2, "asymmetry": 0.53, "isotope": "139La", "quadrupole_coupling_size_MHz": 20.9, "highest_NQR_line_MHz": 4.35}, "Zn": {"Vzz_1e21_V_per_m2": 3.91, "asymmetry": 0.36, "isotope": "67Zn", "quadrupole_coupling_size_MHz": 11.5, "highest_NQR_line_MHz": 3.37}, "Ga1": {"Vzz_1e21_V_per_m2": 3.45, "asymmetry": 0.08, "Vzz_axis": "at 77° to its shortest bond (to Zn)", "isotope": "69Ga", "quadrupole_coupling_size_MHz": 14.2, "highest_NQR_line_MHz": 7.13}, "Ga2": {"Vzz_1e21_V_per_m2": -3.27, "asymmetry": 0.98, "isotope": "69Ga", "quadrupole_coupling_size_MHz": 13.5, "highest_NQR_line_MHz": 7.77}, "Ga3": {"Vzz_1e21_V_per_m2": 3.32, "asymmetry": 0.75, "Vzz_axis": "along c (towards a neighbouring Ga)", "isotope": "69Ga", "quadrupole_coupling_size_MHz": 13.7, "highest_NQR_line_MHz": 7.48}}}, "ground_state": {"method": "r²SCAN", "program": "dft", "energy_above_hull_meV_per_atom": 15, "magnetic_order": "ferromagnetic", "kind_of_order_is_decided_in_this_method": false}, "notes_on_the_results": {"notes": ["By Löwdin's projections, Ga1's p orbital along the axis of Vzz holds 0.81 electrons, and the two across it 0.92 each on average; Ga2's p orbital along the axis of Vzz holds 0.85 electrons, and the two across it 0.76 each on average; Ga3's p orbital along the axis of Vzz holds 0.77 electrons, and the two across it 0.90 each on average. These counts move charge from anions to cations, so they compare only between sites with like neighbours, and to about 0.03 electron. In our tests an imbalance of under 0.2 electron followed the gradient poorly.", "Where the asymmetry is near 1, Vzz's sign and axis say little.", "The remaining notes are on the crystal's structure and ground state.", "The magnetic order is undecided, since a rougher run with opposed spins, which are slight within the atomic spheres, ended near or below parallel spins and wasn't followed up. DFT often gives a metal weak moments that the real one lacks, so this one's may not be real."]}, "run_times": {"this_property": ["r²SCAN single point with electric field gradients, 2 runs (14 atoms, spin-polarised): 54 s (288 k-points) and 2.1 min (576 k-points) on 16 vCPUs (AMD EPYC).", "r²SCAN single point (14 atoms, 288 k-points, spin-polarised): 1.8 min on 16 vCPUs (AMD EPYC).", "Together these used 77 vCPU-minutes."]}}